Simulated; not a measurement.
{"formula": "Co3Sn2S2", "space_group": "R-3m", "property": "sound speeds, the Debye temperature, and rough estimates of the thermal conductivity", "method": {"name": "Christoffel's equation for sound, starting from the crystal as relaxed in LDA", "program": "dft", "run_in": "LDA", "by_quantity": ["Debye temperature, longitudinal speed of sound, transverse speed of sound: LDA, from the elastic constants"], "in_general": "The elastic constants, from strained cells in the ground state's own method, give the speeds and the Debye temperature. Cahill's model gives the conductivity of a glass, and Slack's formula a rough one for the crystal, with no scattering calculated and the anharmonicity guessed from Poisson's ratio. In our test on 51 measured crystals, with r²SCAN's elastic constants, Slack's was typically off by a factor of 2.6, either way. The ground state's own program gives the stresses. Our own scripts fit the elastic constants to them, and apply the published formulas.", "caveats": ["The ground state's runs didn't search the filling of the open d or f shell, so a state of lower energy, perhaps with a gap, may have been missed."]}, "values": {"longitudinal_sound_speed_of_a_polycrystal_in_km/s": 5.36, "shear_sound_speed_of_a_polycrystal_in_km/s": 2.99, "Debye_mean_of_the_sound_speeds_in_km/s": 3.32, "highest_sound_speed_in_any_direction_in_km/s": 5.73, "lowest_sound_speed_in_any_direction_in_km/s": 2.7, "acoustic_impedance_of_a_polycrystal_in_MRayl": 41.7, "Debye_temperature_from_the_elastic_constants_in_K": 405, "least_lattice_thermal_conductivity_at_300_K_by_Cahill's_model_in_W/(m_K)": 0.94, "lattice_thermal_conductivity_at_300_K_by_Slack's_formula_in_W/(m_K)": null}, "structure": {"cell": {"a": 5.242, "c": 12.853}, "sites": [["Co", "9d", 0.5, 0, 0.5], ["Sn", "3a", 0, 0, 0], ["Sn", "3b", 0, 0, 0.5], ["S", "6c", 0, 0, 0.282]], "relaxed_in": "LDA", "starting_structure": "a measured one from the Crystallography Open Database"}, "notes_on_the_results": {"notes": ["Sound, from the elastic constants by the DFT code's LDA: in a polycrystal 5.36 km/s lengthwise and 2.99 in shear, from a bulk modulus of 130 GPa, a shear modulus of 69.8 GPa and a density of 7.79 g/cm³. Its acoustic impedance is 41.7 MRayl.", "The three waves' speeds in km/s are 5.22, 3.19 and 2.70 along a; 5.73, 3.08 and 3.08 along c. Over all directions they range from 2.70 to 5.73.", "Debye temperature: 405 K, from a mean speed of 3.32 km/s, which is over the single crystal's directions and weights the slowest waves most.", "Cahill's model gives 0.94 W/(m K) at 300 K for the conductivity that its lattice would have as a glass, which is roughly the least that it could have.", "In LDA it is a metal, whose electrons carry and scatter heat, so Slack's estimate is left out."]}, "run_times": {"this_calculation": ["LDA relaxation in a fixed cell for the elastic constants, 5 runs (7 atoms, 13×13×13 k-mesh, spin-polarised): from 78 s (3 steps) to 5.4 min (4 steps) on 16 vCPUs (Intel Xeon), summing to 20 min."]}}